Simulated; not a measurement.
{"formula": "Ti6GaN", "space_group": "R-3", "property": "Bader charges", "method": {"name": "r²SCAN, with Bader's analysis of the density", "program": "our DFT code", "known_error": "In our tests on over 100 crystals, our DFT code's and VASP's mean charges of an element differed by 0.01 e in the median, and by about 0.3 e at most, in perchlorates, where our DFT code's match a calculation with all the electrons."}, "notes": ["A Bader charge is not an oxidation state: in a salt it's usually smaller, and in an alloy it also counts how the atoms share the space.", "Our own script averages the atoms' charges, and gives any maximum of the density on a bond between two like atoms of a non-metal or metalloid to those atoms.", "Electrons between the atoms, as in an electride, count as an atom's unless the density has a maximum there."], "caution": "The crystal's structure or ground state is in some doubt; see the notes after the results.", "values": {"mean_charges_e": {"Ti": 0.61, "Ga": -1.58, "N": -2.05}, "mean_basin_volumes_Å3": {"Ti": 14.4, "Ga": 23.1, "N": 11.8}}, "structure": {"cell": {"a": 7.777, "c": 6.963}, "sites": [["Ti", "18f", 0.0837, 0.2527, 0.6596], ["Ga", "3a", 0, 0, 0], ["N", "3b", 0, 0, 0.5]], "relaxed_in": "r²SCAN", "starting_structure": "a calculated one from the Alexandria database"}, "ground_state": {"method": "r²SCAN", "program": "our DFT code", "energy_above_hull_meV_per_atom": 66, "magnetic_order": "antiferromagnetic", "kind_of_order_is_decided_in_this_method": false}, "notes_on_the_results": {"notes": ["The remaining notes are on the crystal's structure and ground state.", "The magnetic order is undecided, since the lowest states are too close to rank with confidence. DFT often gives a metal weak moments that the real one lacks, so this one's may not be real."]}, "run_times": {"this_property": ["Our DFT code, r²SCAN single point with Bader charges (16 atoms, 400 k-points, spin-polarised): 50 s on 16 vCPUs (AMD EPYC)."]}}